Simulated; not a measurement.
{"formula": "Mg2Ga6Ge", "space_group": "Immm", "property": "plasma frequency and Fermi velocity", "method": {"name": "r²SCAN", "program": "The DFT code and BoltzTraP2 26.3.1", "known_error": "In our tests on 28 metals, its plasma frequencies missed the measured ones by 13% in the median and were mostly too high, most of all in the magnets Fe and FeSn, at 1.7 and 2.6 times the measured."}, "notes": ["BoltzTraP2 interpolated the bands from 4246 irreducible k-points. The sums over the Fermi surface are at 300 K, without spin–orbit coupling. The plasma frequency is Drude's, unscreened. All electrons are taken to have one mean free path λ, which isn't calculated. Correlations that make electrons heavier are left out."], "structure": {"cell": {"a": 2.975, "b": 8.392, "c": 13.203}, "sites": [["Mg", "4g", 0, 0.3001, 0], ["Ga", "4i", 0, 0, 0.3529], ["Ga", "8l", 0, 0.3368, 0.3162], ["Ge", "2b", 0, 0.5, 0.5]], "relaxed_in": "r²SCAN", "starting_structure": "a calculated one from the Alexandria database"}, "values": {"plasma_frequency_eV": 8.07, "rms_fermi_velocity_1e5_m_per_s": 11.6, "resistivity_times_mean_free_path_1e-16_ohm_m2": 9.46, "lowest_plasma_frequency_eV": 7.95, "highest_plasma_frequency_eV": 8.19, "resistivity_times_mean_free_path_along_best_axis_1e-16_ohm_m2": 9.17, "resistivity_times_mean_free_path_along_worst_axis_1e-16_ohm_m2": 9.64}, "ground_state": {"method": "r²SCAN", "program": "dft", "energy_above_hull_meV_per_atom": 161, "magnetic_order": "none"}, "notes_on_the_results": {"notes": ["The plasma frequency is 8.19 eV along a, 8.09 along b and 7.95 along c, with a root mean square of 8.07. On their own k-mesh, these sums have 0.34 states per eV and atom at the Fermi level.", "The resistivity times λ is 9.17 × 10⁻¹⁶ Ω m² along a, 9.58 along b and 9.64 along c, with a harmonic mean of 9.46."]}, "run_times": {"this_property": ["r²SCAN single point with band energies (9 atoms, 320 k-points, bands at 87 k-points): 18 s on 4 vCPUs (AMD EPYC).", "r²SCAN single point with band energies, 9 runs (9 atoms, 320 k-points): from 11 s (bands at 215 k-points) to 37 s (bands at 2,123 k-points) on 16 vCPUs (AMD EPYC), summing to 3.0 min.", "BoltzTraP2, band interpolation and Boltzmann transport, 4 runs (9 atoms, 7 bands): from 13 s (87 irreducible k-points) to 19 s (1,483 irreducible k-points) on 4 vCPUs (AMD EPYC), summing to 59 s.", "BoltzTraP2, band interpolation and Boltzmann transport (9 atoms, 7 bands, 4,246 irreducible k-points): 60 s on 32 vCPUs (AMD EPYC).", "Together these used 85 vCPU-minutes."]}}